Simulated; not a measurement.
{"formula": "KCuPO4", "space_group": "Pbca", "property": "altermagnetism and spin splitting", "method": {"name": "r²SCAN+U (U = 3 eV on Cu)", "program": "dft", "known_error": "Its classing of a given order agreed with a second analysis for all 137 antiferromagnets in our tests, so it is as sure as the calculated order and structure."}, "notes": ["In the calculated order, spins are opposed in half of the Cu–Cu pairs at 3.41 Å and in all at 4.17 Å. The real crystal's pattern can be another.", "The remaining notes are on the crystal's structure and ground state.", "In our tests on ten oxides and oxychlorides of divalent Cu, the gap in r²SCAN with a U missed measured ones by 0.4 eV on average, and was from 1.0 too narrow to 0.4 too wide.", "r²SCAN+U can choose the wrong magnetic order, or give one to a crystal that really has none."], "structure": {"cell": {"a": 6.798, "b": 6.713, "c": 17.94}, "sites": [["K", "8c", 0.035, 0.0115, 0.1749], ["Cu", "8c", 0.2081, 0.7274, 0.5049], ["P", "8c", 0.0318, 0.5174, 0.8958], ["O", "8c", 0.0327, 0.192, 0.5493], ["O", "8c", 0.0417, 0.5899, 0.8168], ["O", "8c", 0.1207, 0.6523, 0.0965], ["O", "8c", 0.2376, 0.044, 0.4253]], "relaxed_in": "r²SCAN+U (U = 3 eV on Cu)", "starting_structure": "a measured one from the Crystallography Open Database"}, "values": {"is_altermagnet": false, "largest_spin_moment_within_a_sphere_μB": 0.7, "best_other_order_less_best_altermagnet_meV_per_magnetic_atom": -1.1}, "ground_state": {"method": "r²SCAN+U", "program": "dft", "energy_above_hull_meV_per_atom": 0, "magnetic_order": "antiferromagnetic"}, "notes_on_the_results": {"notes": ["It isn't an altermagnet, since an inversion takes one spin's atoms to the other's, which makes the two spins' bands the same at every k-point. Of the orders that were searched, the best altermagnet lies 1.1 meV per Cu higher. That compares the best order of each sort on the structure and k-points of the search's rougher runs, and so leaves out what each gains by relaxing."]}}